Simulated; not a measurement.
{"formula": "GaGeS", "space_group": "R-3m", "property": "Bader charges", "method": {"name": "r²SCAN+rVV10, with Bader's analysis of the density", "program": "our DFT code", "known_error": "In our tests on over 100 crystals, our DFT code's and VASP's mean charges of an element differed by 0.01 e in the median, and by about 0.3 e at most, in perchlorates, where our DFT code's match a calculation with all the electrons."}, "notes": ["A Bader charge is not an oxidation state: in a salt it's usually smaller, and in an alloy it also counts how the atoms share the space.", "Our own script averages the atoms' charges, and gives any maximum of the density on a bond between two like atoms of a non-metal or metalloid to those atoms."], "caution": "The crystal's structure or ground state is in some doubt; see the notes after the results.", "structure": {"cell": {"a": 3.765, "c": 32.453}, "sites": [["Ga", "6c", 0, 0, 0.2447], ["Ge", "6c", 0, 0, 0.3192], ["S", "6c", 0, 0, 0.1185]], "relaxed_in": "r²SCAN+rVV10", "starting_structure": "a calculated one from the Alexandria database"}, "values": {"mean_charges_e": {"Ga": 0.99, "Ge": -0.1, "S": -0.89}, "mean_basin_volumes_Å3": {"Ga": 15.3, "Ge": 21.4, "S": 29.7}}, "ground_state": {"method": "r²SCAN+rVV10", "program": "our DFT code", "energy_above_hull_meV_per_atom": 50, "magnetic_order": "none"}, "notes_on_the_results": {"notes": ["The remaining notes are on the crystal's structure and ground state.", "In r²SCAN+rVV10, a gap as narrow as this crystal's is often half the real one, or less."]}, "run_times": {"this_property": ["Our DFT code, r²SCAN+rVV10 single point with Bader charges (6 atoms, 432 k-points): 11 s on 4 vCPUs (AMD EPYC)."]}}